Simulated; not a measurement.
{"molecule": "MnMe(CO)2", "what": "The cross section and rate for the ionisation of dicarbonyl(methyl)manganese by electrons, with its polarisability, in the gas", "formula": "C3H3MnO2", "ligands": {"Me": "methyl", "CO": "carbonyl"}, "about": "Each species is calculated as one molecule in vacuum, in its lowest form found. Molecules are chosen to fill series, and some have never been made.", "series": ["The ions of MMe(CO)2, in the gas", "The ions of Mn(CO)2X, in the gas", "The ions of MnMe(CO)ₙ, in the gas"], "method": {"structure": "The lowest form found of the neutral, a quintet, from starts that the learned potential OrbMol-v2 proposed. It was relaxed in ωB97X-D3(BJ), in PySCF.", "cross_section": "The binary-encounter-Bethe (BEB) model of Kim and Rudd (Phys. Rev. A 50, 3954), a formula with no fitted constant, on the binding and kinetic energies of Hartree–Fock orbitals from PySCF 2.15.1. Those are in def2-TZVP. The level with the largest share (84%) of the orbital that ωB97X-D3(BJ)'s ion lacks is moved to ωB97M-V's vertical ionisation energy, as is any that lies above that, and the others keep Hartree–Fock's energies, which are often too deep. The rates depend strongly on those levels, so they're rougher than the peak. It's the total over all the ions that a collision gives, but leaves out excitation followed by autoionisation. Orbitals of like energies are listed together. Atoms beyond Ne have that basis uncontracted, and SBKJC core potentials, after Huo and Kim (Chem. Phys. Lett. 319, 576). Ionisation from those cores is left out.", "on_G₀W₀'s_levels": "The same sum, on ωB97X-D3(BJ)'s orbitals in that basis, with their binding energies from PySCF's G₀W₀ (density-fitted, by analytic continuation), and with no level moved. Each estimates a band of the photoelectron spectrum, without spin–orbit coupling, though beyond about 20 eV a real band often breaks up into satellites. Levels that DFT puts deeper than 40 eV only keep DFT's energies, and are marked so. A level's make-up is Löwdin's, in the free atoms' orbitals. Each spin has levels of its own, which only roughly stand for the ion's multiplets.", "dipole_and_polarisability": "ωB97M-V without its VV10 term, in PySCF, with all electrons in x2c-TZVPPall and diffuse functions. The polarisability is the electronic part alone, from the dipole in small static fields."}, "checks_against_measurements": ["On 1 measured peak cross section of a transition metal's compound, BEB on Hartree–Fock's levels is off by 0.30 Å² (2.0%), but that is too few to judge. BEB on G₀W₀'s levels is off by 9.7%.", "The rates, and the cross sections away from the peak, aren't checked.", "On 23 measured first photoelectron bands of transition metals' compounds (mostly closed shells), G₀W₀ is off by a mean of 0.25 eV (2.6%) and at most 0.7 eV, which passes the limit of 5% that was set beforehand. Their deeper levels aren't checked.", "On 16 measured polarisabilities (of hydrides, halides, three metallocenes and OsO4), ωB97M-V is off by a mean of 0.31 Å³ (3.6%), which passes the limit of 6% that was set beforehand, as do its trends. It had no case like this one, so this counts as unchecked."], "doubts": ["Some of these results are doubtful; see the notes after them."], "vertical_ionisation_energy_eV": {"ωB97M-V": 6.96, "PBE0-D3(BJ)": 7.08, "r²SCAN-D4": 7.19, "B2GP-PLYP-D3(BJ)": 6.69, "CCSD(T)": 6.71}, "Hartree–Fock_orbitals_[binding_eV,kinetic_eV,electrons]": [[6.2, 40.1, 1, "moved to the ionisation energy"], [9.3, 32.2, 1], [10.2, 32.4, 1], [12.8, 89.7, 1], [13.5, 35.2, 1], [13.8, 24.9, 2], [14.3, 50.8, 1], [15.8, 136.7, 2], [16.4, 137.7, 2], [16.8, 51.1, 2], [17.2, 52.4, 2], [17.3, 77.9, 3], [18.2, 46.6, 1], [18.4, 54.4, 2], [18.5, 72.3, 1], [18.8, 106.7, 1], [21.9, 69.8, 3], [22.4, 66.1, 1], [24.0, 33.1, 2], [41.1, 77.9, 4], [60.5, 91.9, 3], [74.4, 94.6, 3], [99.4, 50.3, 1], [111.0, 51.2, 1], [307.4, 436.1, 6], [562.1, 794.4, 4]], "BEB_cross_section_Å²": {"8 eV": 0.14, "10 eV": 0.465, "12 eV": 0.965, "15 eV": 1.8, "20 eV": 3.69, "30 eV": 7.13, "50 eV": 10.3, "70 eV": 11.2, "100 eV": 11.3, "200 eV": 9.61, "500 eV": 6.01, "1000 eV": 3.76}, "its_peak": {"eV": 87, "Å²": 11.4}, "BEB_rate_coefficient_for_Maxwellian_electrons_m³_per_s": {"kT = 2 eV": {"value": 5.7e-16, "with_the_methods'_highest_and_lowest_ionisation_energies": [5.1e-16, 6.6e-16]}, "kT = 3 eV": {"value": 3.1e-15, "with_the_methods'_highest_and_lowest_ionisation_energies": [2.9e-15, 3.4e-15]}, "kT = 5 eV": {"value": 1.6e-14, "with_the_methods'_highest_and_lowest_ionisation_energies": [1.5e-14, 1.6e-14]}, "kT = 10 eV": {"value": 7.5e-14, "with_the_methods'_highest_and_lowest_ionisation_energies": [7.3e-14, 7.6e-14]}}, "on_G₀W₀'s_levels": {"G₀W₀_levels_[binding_eV,kinetic_eV,electrons,make-up]": [[6.6, 64.0, 1, "39% C 2p, 33% Mn 3d"], [8.3, 47.1, 1, "62% C 2p"], [9.0, 45.1, 1, "70% C 2p"], [9.0, 145.4, 1, "65% Mn 3d"], [10.6, 134.7, 2, "76% Mn 3d"], [11.0, 158.6, 2, "92% Mn 3d"], [12.8, 25.5, 2, "58% C 2p, 38% H 1s"], [12.9, 30.7, 1, "56% C 2p, 35% H 1s"], [12.9, 52.3, 1, "46% C 2p, 29% H 1s"], [14.8, 51.3, 1, "41% C 2s, 29% C 2p"], [15.2, 69.4, 1, "28% C 2s, 26% Mn 3d"], [15.9, 47.9, 1, "29% O 2p, 29% C 2p"], [16.1, 53.3, 3, "52% O 2p, 29% C 2p"], [16.4, 54.4, 6, "68% O 2p, 29% C 2p"], [19.4, 69.2, 4, "53% O 2p, 20% C 2s"], [20.7, 33.7, 2, "52% C 2s, 42% H 1s"], [35.2, 79.2, 4, "58% O 2s"], [55.1, 92.0, 3, "99% Mn 3p", "DFT's"], [60.8, 93.9, 3, "99% Mn 3p", "DFT's"], [88.0, 50.2, 1, "98% Mn 3s", "DFT's"], [93.3, 50.9, 1, "98% Mn 3s", "DFT's"], [281.4, 435.5, 6, "100% C 1s", "DFT's"], [525.8, 793.7, 4, "100% O 1s", "DFT's"]], "BEB_cross_section_Å²": {"8 eV": 0.143, "10 eV": 0.578, "12 eV": 1.19, "15 eV": 2.4, "20 eV": 4.93, "30 eV": 9.04, "50 eV": 12.6, "70 eV": 13.7, "100 eV": 13.7, "200 eV": 11.6, "500 eV": 7.2, "1000 eV": 4.49}, "its_peak": {"eV": 85, "Å²": 13.8}, "BEB_rate_coefficient_for_Maxwellian_electrons_m³_per_s": {"kT = 2 eV": 7.2e-16, "kT = 3 eV": 4e-15, "kT = 5 eV": 2e-14, "kT = 10 eV": 9.5e-14}, "agreement": "Its first level, at 6.64 eV, is 5% below ωB97M-V's vertical ionisation energy. Its peak is 21% above that on Hartree–Fock's levels, and its rate at kT = 3 eV is 29% above theirs."}, "in_ωB97M-V": {"dipole_moment_D": 1.91, "mean_polarisability_Å³": 13.5}, "atoms_in_ωB97X-D3(BJ)_Å": "Mn 0.000 0.000 0.000; C -0.692 -1.409 -1.335; H -0.350 -2.423 -1.095; H -0.384 -1.196 -2.366; H -1.789 -1.441 -1.338; C 0.573 -0.091 1.958; O 0.886 -0.161 3.048; C 0.315 2.012 -0.149; O 0.481 3.132 -0.253", "notes_on_the_results": {"doubts": ["In the reference determinant of B2GP-PLYP-D3(BJ), MnMe(CO)2 is a mixture of spins (⟨S²⟩ is 6.60, against 6.00 for a pure quintet), which makes B2GP-PLYP-D3(BJ) less sure."]}, "run_times": ["ωB97X-D3(BJ) relaxations of a neutral species, with its vibrations, and its single points in four functionals and with spin–orbit coupling, and its ions at that structure, its Hartree–Fock orbitals and its dipole in small fields, in PySCF (9 atoms): 1,378 s on 4 vCPUs (AMD EPYC).", "ωB97X-D3(BJ) single points of a neutral and its cation, with the neutral's Hartree–Fock orbitals and G0W0 levels, in PySCF (9 atoms): 153 s on 4 vCPUs (AMD EPYC)."]}